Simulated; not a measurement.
{"formula": "MnIn6Cl8", "space_group": "R-3", "property": "magnetic ordering temperature, exchange couplings and magnons", "method": {"name": "r²SCAN+U+rVV10 (U = 1.7 eV on Mn) fit to collinear orders' energies, with a classical Monte Carlo", "program": "The DFT code and UppASD 6.0.2", "known_error": "On oxides and fluorides with a U it was mostly too low, and came within a quarter of the measured ordering temperature for 7 of 9 in our first test but only 1 of 11 in a second, where it gave 0.1 to 2 times the measured one, and it was far too high for a ferromagnetic iodide."}, "notes": ["The couplings are from the energies of collinear orders, with the relaxed crystal held. 6 runs were made, in cells of up to 30 atoms. The k-meshes have 12 to 18 points.", "The magnons are from linear spin-wave theory without anisotropy.", "The Curie–Weiss temperature is much rougher than an ordering temperature, and can have the wrong sign where couplings compete.", "A coupling's neighbours are the number of such pairs that an atom of its first site has, on average.", "With the same couplings, quantum spins S would have mean-field and Curie–Weiss temperatures (S + 1)/S times as large as these classical ones.", "With a U the couplings and magnons may still be too strong. Classical spins order too low, which can hide that in the temperature.", "The remaining notes are on the crystal's structure and ground state.", "In our tests on five chlorides and bromides, the gap in r²SCAN with a U was up to 1.5 eV too narrow.", "r²SCAN+U+rVV10 can choose the wrong magnetic order, or give one to a crystal that really has none."], "caution": "The crystal's structure or ground state is in some doubt; see the notes after the results.", "values": {"neel_temperature_K": 1.1, "mean_field_temperature_K": 1.7, "curie_weiss_temperature_K": -2.3, "model_keeps_the_order": true, "magnon_bandwidth_meV": 0.2, "fastest_magnon_speed_km_per_s": 0.18, "slowest_magnon_speed_km_per_s": 0.09, "mean_spins_with_what_they_induce_μB": {"Mn": 5.0}, "chief_couplings": [{"pair": "Mn–Mn", "distance_Å": 7.87, "neighbours": 6, "spins": "opposed", "J_meV": -0.09}, {"pair": "Mn–Mn", "distance_Å": 9.31, "neighbours": 6, "spins": "parallel", "J_meV": -0.01}]}, "structure": {"cell": {"a": 9.311, "c": 17.229}, "sites": [["Mn", "3a", 0, 0, 0], ["In", "18f", 0.0103, 0.4039, 0.9124], ["Cl", "6c", 0, 0, 0.2769], ["Cl", "18f", 0.0352, 0.7959, 0.9175]], "relaxed_in": "r²SCAN+U+rVV10 (U = 1.7 eV on Mn)", "starting_structure": "a calculated one from the Alexandria database"}, "ground_state": {"method": "r²SCAN+U+rVV10", "program": "dft", "energy_above_hull_meV_per_atom": 28, "magnetic_order": "antiferromagnetic"}, "notes_on_the_results": {"notes": ["They are fitted to E = −Σ J e·e over pairs of unit vectors, so a positive J favours parallel spins. There are 2 couplings, out to 9.3 Å, which take in those of longer bonds. The fit misses the energies by 0.01 meV per spin, where those energies span 0.52 meV per spin.", "All of one atom's couplings add up to: Mn +0.43 meV. In such a sum each counts as positive where it favours this order. In the model, parallel spins lie 0.51 meV per spin above this order, with the structure held.", "In the model this order is stable against every small turn, so no spiral, canting or other order lies lower.", "The remaining notes are on the crystal's structure and ground state.", "The crystal's relaxation moved far from the starting structure.", "The spins lie 7.9 Å or more apart and hardly couple, so they would be paramagnetic at all but the lowest temperatures."]}, "run_times": {"this_property": ["r²SCAN+U+rVV10 single point, 6 runs (30 atoms, spin-polarised): from 11 s (16 k-points) to 29 s (18 k-points) on 16 vCPUs (Intel Xeon), summing to 2.2 min.", "UppASD, classical Heisenberg Monte Carlo temperature scan with the model's ground state and spin waves (2 spins and 12 couplings per cell, supercells of some thousands of spins): 17 s on 16 vCPUs (AMD EPYC).", "Together these used 40 vCPU-minutes."]}}